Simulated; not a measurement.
{"formula": "Sn3TeSe8", "space_group": "R-3m", "property": "lattice thermal conductivity", "of": {"temperature_K": 600}, "method": {"name": "the phonons' Boltzmann equation with three-phonon, four-phonon and isotope scattering but none by electrons, and wave-like tunnelling between branches, on forces from r²SCAN+rVV10", "program": "The DFT code, phono3py 4.13 and FourPhonon 1.3, with our own scripts for the force constants", "known_error": "In our test of r²SCAN+rVV10 near 300 K on 14 crystals of layers or chains, and none of molecules, it was typically a factor of 1.4 from the measured value, and mostly too high. None of those was a metal or a magnet, or held hydrogen."}, "notes": ["The crystal is taken as perfectly ordered, and any mixing of its elements on one kind of site, as in a solid solution, would usually lower the conductivity, and greatly if their masses differ widely.", "The conductivity is a mean over directions, for the perfect lattice as it is at 0 K, whether or not that survives to this temperature.", "The force constants were fitted to the forces in 90 randomly displaced supercells, without the long-range forces of Born charges, which need a gap.", "Across weak bonds the value is the least sure: in three layered crystals, other random supercells moved it by 11 to 24%, and the ratio of the best direction to the worst by up to 37%.", "The strongest bonds set the cubic forces' share, which says little of a loosely held atom.", "The carriers' medians are weighted by the heat that each mode carries, and that of the free path needn't be the product of the other two. These medians follow whichever modes still carry the heat, so more scattering can raise them.", "The carriers' speed along a direction is only its part that way, and the figures that name no direction are of the mean.", "Branches are counted from the lowest at each wavevector.", "The phonons' mesh has 729 wavevectors, and a listed mode's share of the heat is that of all its equivalent wavevectors together. The modes nearest Γ also stand for the longer waves that the mesh misses, so their shares, and those of the lowest frequencies, depend on the mesh.", "Tunnelling between branches is in the conductivity, and is left out of the shares of the heat and of the medians.", "An element's sites are numbered in the order in which the structure lists them.", "The heat capacity and the diffusivity too are the vibrations' alone.", "The supercells' electrons are smeared by 0.2 eV, which weakens any anomaly that comes from the Fermi surface.", "Wavevectors q are in the reciprocal axes of the conventional cell.", "The values leave out spin–orbit coupling."], "caution": "Some of these results are doubtful; see the notes after them.", "values": {"conductivity_W_per_m_K": 2.2, "conductivity_by_axis_W_per_m_K": {"a": 3.0, "b": 3.0, "c": 0.61}, "isotopically_pure_conductivity_W_per_m_K": 2.2, "conductivity_in_100_nm_grains_W_per_m_K": 1.7, "conductivity_by_axis_within_one_100_nm_grain_W_per_m_K": {"a": 2.3, "b": 2.3, "c": 0.39}, "frequency_below_which_heat_is_carried_in_100_nm_grains_cm-1": {"50%": 41, "90%": 101}, "percent_of_heat_by_the_lowest_three_branches_in_100_nm_grains": 64, "lattice_thermal_diffusivity_mm2_per_s": 1.4, "isochoric_heat_capacity_MJ_per_m3_K": 1.52, "heat_carriers": {"median_free_path_nm": 22, "median_speed_km_per_s": 2.0, "median_lifetime_ps": 9.5, "percent_of_heat_capacity_that_carries_half_the_heat": 1.5}, "heat_carriers_along_the_best_direction": {"median_speed_km_per_s": 1.7, "median_lifetime_ps": 8.0, "percent_of_heat_capacity_that_carries_half_the_heat": 0.95}, "heat_carriers_along_the_worst_direction": {"median_speed_km_per_s": 1.1, "median_lifetime_ps": 26, "percent_of_heat_capacity_that_carries_half_the_heat": 0.15}, "frequency_below_which_heat_is_carried_cm-1": {"50%": 35, "90%": 85}, "percent_of_heat_by_frequency_cm-1": {"0 to 20": 15, "20 to 40": 42, "40 to 60": 20, "60 to 80": 9, "80 to 100": 5, "100 to 120": 3, "over 120": 5}, "percent_of_heat_by_branch": {"1": 17, "2": 26, "3": 29, "4": 2, "5": 1, "6": 5, "7 to 36": 19}, "modes_that_carry_the_most_heat": [{"branch": 3, "at": "q = (1/9, 0, 0)", "equivalent_wavevectors": 6, "frequency_cm-1": 23, "speed_km_per_s": 4.0, "lifetime_ps": 31, "percent_of_heat": 4.7}, {"branch": 2, "at": "q = (1/9, 0, 0)", "equivalent_wavevectors": 6, "frequency_cm-1": 13, "speed_km_per_s": 2.3, "lifetime_ps": 67, "percent_of_heat": 3.3}, {"branch": 3, "at": "q = (1/9, 0, 1/3)", "equivalent_wavevectors": 6, "frequency_cm-1": 25, "speed_km_per_s": 3.8, "lifetime_ps": 25, "percent_of_heat": 3.2}, {"branch": 3, "at": "q = (0, 1/9, 1/3)", "equivalent_wavevectors": 6, "frequency_cm-1": 23, "speed_km_per_s": 3.7, "lifetime_ps": 26, "percent_of_heat": 3.1}, {"branch": 3, "at": "q = (1/9, 1/9, 1/3)", "equivalent_wavevectors": 12, "frequency_cm-1": 39, "speed_km_per_s": 3.7, "lifetime_ps": 11, "percent_of_heat": 2.1}, {"branch": 2, "at": "q = (0, 1/9, 1/3)", "equivalent_wavevectors": 6, "frequency_cm-1": 16, "speed_km_per_s": 2.1, "lifetime_ps": 41, "percent_of_heat": 1.7}, {"branch": 2, "at": "q = (1/9, 0, 1/3)", "equivalent_wavevectors": 6, "frequency_cm-1": 13, "speed_km_per_s": 2.0, "lifetime_ps": 46, "percent_of_heat": 1.7}, {"branch": 3, "at": "q = (0, 0, 1/3)", "equivalent_wavevectors": 2, "frequency_cm-1": 13, "speed_km_per_s": 2.2, "lifetime_ps": 85, "percent_of_heat": 1.5}], "heat_capacity_weighted_anharmonic_linewidth_percent_of_frequency": 4.3, "cubic_forces_at_classical_thermal_displacements_percent_of_harmonic": 25, "four_phonon_percent_of_heat_carrying_phonons_scattering": 9, "tunnelling_percent_of_conductivity": 12}, "structure": {"cell": {"a": 7.705, "c": 18.905}, "sites": [["Sn", "9d", 0.5, 0, 0.5], ["Te", "3b", 0, 0, 0.5], ["Se", "6c", 0, 0, 0.2492], ["Se", "18h", 0.1618, 0.8382, 0.0815]], "relaxed_in": "r²SCAN+rVV10", "starting_structure": "a calculated one from the Alexandria database"}, "ground_state": {"method": "r²SCAN+rVV10", "program": "dft", "energy_above_hull_meV_per_atom": 14, "magnetic_order": "none"}, "notes_on_the_results": {"notes": ["In r²SCAN+rVV10 the crystal has no gap, or one of under 0.1 eV. Heat that electrons carry, which is most of a good metal's, is left out, and so is their scattering of phonons. In our test, InAs, InSb and black phosphorus, whose calculated gaps are under 0.1 eV, came within 13% of their measured conductivities. Cu, TiC and θ-TaN came within 15% of the lattice's part in published calculations that have that scattering, but W was 4 times as high. Al was about 2 to 3.5 times as high as published even without it. TiN, HfN, TaC and NbC, which were checked for their high values, were 4 to 9 times as high as published lattice parts.", "The conductivity would be 10% higher without four-phonon scattering, and 5% lower in the relaxation-time approximation.", "Our own correction for the longest sound waves, which phono3py's mesh samples poorly, gives 9% of the conductivity.", "The grains' walls are taken to scatter every phonon. The conductivity in grains includes 0.26 W/(m K) of tunnelling, which was calculated again with the walls' scattering added to the modes' widths. The values by axis within one grain include tunnelling.", "Tunnelling isn't calculated again for the mean values without four-phonon scattering and with one isotope of each element, but is held at 0.26 W/(m K).", "By the fitted force constants, the lowest optical mode at Γ is 56 cm⁻¹, with 59% of its kinetic energy on Sn and 40% on Se (30% on Se2 and 11% on Se1); and the lowest mode of the waves that double the cell, at q = (0, 0, 3/2), is 20 cm⁻¹, moving the atoms mostly perpendicular to c, with 54% of its kinetic energy on Se (40% on Se2 and 14% on Se1), 33% on Sn and 12% on Te. Under 40 cm⁻¹ the fit can be off by tens of cm⁻¹, and can hide a weak instability. A mode can be low because its atoms are heavy, so these shares needn't show which atom is held most loosely.", "At 600 K its phonons are strongly damped. Heat then also shifts their frequencies, which is left out, and can change the value by a third or more.", "A separate calculation of its harmonic spectrum, by frozen waves, found no imaginary mode at its own wavevectors.", "The remaining notes are on the crystal's structure and ground state.", "The crystal's relaxation began in space group C2/m with 12 atoms in the primitive cell, and ended within 0.03 Å of the higher symmetry of space group R-3m.", "The ground state's bands, in r²SCAN+rVV10, touch or overlap only slightly, and that functional can close a real gap."]}, "run_times": {"this_property": ["Drawing of randomly displaced supercells: 1 s on 4 vCPUs (Intel Xeon).", "r²SCAN+rVV10 single point, 94 runs: from 24 s (48 atoms, 16 k-points) to 87 s (60 atoms, 24 k-points) on 16 vCPUs, summing to 69 min.", "phono3py and FourPhonon, phonon Boltzmann transport with three-phonon scattering and randomly sampled four-phonon processes, after a fit of force constants to given forces (12 atoms, 729 three-phonon q-points): 3.3 min on 16 vCPUs (Intel Xeon).", "Together these used 19 vCPU-hours."]}}